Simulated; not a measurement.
{"material": "amorphous SiO₂/largely crystalline HfO₂ with an oxide layer of 50% B and 50% Ca, at 10.9×10¹⁴ cations/cm²", "family": "thinner and thicker dipole layers between amorphous silica and largely crystalline hafnia", "design": {"dopant": "B", "codopant": "Ca", "share": 50, "cations": 12}, "added_cations_1e14_per_cm2": {"B": 5.44, "Ca": 5.44}, "method": "Learned potentials made this structure. NEP89 quenched the two films, and PET-MAD relaxed them, and then, with every mass set to 25 u, melted the middle of the stack at 5000 K, held it at 3200 K for 4.5 ps, cooled it to 1400 K in 9 ps and then to 100 K, and relaxed it. r²SCAN at 500 eV (PAW, Γ point, dipole correction) then relaxed it for up to 12 steps, towards 0.12 eV/Å. Atoms tagged 0 stayed where the potentials put them, and those tagged 2 moved as one body. The undoped stacks' and crystalline oxides' values were calculated beforehand in the DFT code, with the same PAW files. A threshold shift is the vacuum step of a blank, which is the same stack with a layer of HfO₂, less this stack's. The blank's layer has as many cations as this one. What HSE06 adds to the blank is taken from a blank with eight. No cell was tested for whether bonds still join the silica to the hafnia.", "check_against_measurements": "At this dose the method failed its check. With La, Al and Y, mean shifts from the blank were 0.37 V off, where predicting no shift gives 0.29, though the three came out in the measured order. From the stack with no layer, which wasn't the check's zero, they were 0.20 V off. The measured values were interpolated or scaled from other doses, and the other elements and quantities are unchecked at this one. No measured shift was compared for B. No measured shift was compared for Ca.", "limits": "There is no silicon channel, gate metal or fixed charge, and the layer was put at the interface by hand. The potentials have no explicit long-range electrostatics. PET-MAD's energies favour large dipoles more than r²SCAN's do, so it probably exaggerates differences between layers. The slab's free faces can set its gap. The melt's height is fixed by an assumed volume for each oxide, which the added thickness mostly repeats.", "note": "This is one small glass. Its step scatters from glass to glass by 0.6 to 1.2 V, depending on the layer, so only the mean of many is a prediction. A state's shares are as the DFT code divides it among the atoms, and another division would give other shares.", "zero_of_the_shifts": "The blank only adds HfO₂ to HfO₂, which should shift nothing, yet its vacuum step lies 0.41 ± 0.05 V from that of the stack with no layer, for an unknown cause. So the zero of these shifts is unsure by about that much, and those from the blank were mostly more negative than the measured ones.", "threshold_shift_of_all_cells_V": {"mean": -0.853, "standard_error": 0.074, "cells": 128, "mean_from_the_stack_with_no_layer": -0.443}, "r2SCAN": {"vacuum_step_hafnia_less_silica_eV": -0.886, "slab_gap_eV": 3.937, "highest_filled_state_shares": {"O": 0.94, "Si": 0.0, "Hf": 0.01, "Ca": 0.02, "B": 0.03}, "lowest_empty_state_shares": {"O": 0.39, "Si": 0.0, "Hf": 0.6, "Ca": 0.0, "B": 0.0}, "threshold_shift_V": -0.678, "largest_force_left_eV_per_angstrom": 0.095, "dopants": {"B": {"effective_coordination_number": 2.89, "oxygen_bond_angstrom": 1.37, "share_of_its_oxygens_on_Si": 0.07, "share_of_its_oxygens_on_Hf": 0.53}, "Ca": {"effective_coordination_number": 5.02, "oxygen_bond_angstrom": 2.338, "share_of_its_oxygens_on_Si": 0.42, "share_of_its_oxygens_on_Hf": 0.42}}, "Si_O_Si_bridges": 44, "oxygens_on_one_Si": 8, "O_O_bonds": 0}, "structure_from_the_learned_potentials": {"cell_angstrom": [10.5, 10.5, 30.0], "elements": "O O O O O O Si O O O O O Si Si O O Si O O Si O O Si Si O O O Si O Si Si O O O O O Si O O O Si O O Si Si Si O Si Si Si Si Si O O Si Si O O O O O Si O O Si O O O O O O O Hf O Hf Hf O Hf Hf Hf O Hf O O O O O O O Hf Hf O Hf Hf O O O O Hf O O O Hf O O O O Hf O O O O O Hf O O O Hf Hf Hf O Hf O O O Hf Hf O O O O O O O O O O Hf Hf O O O Hf O Ca Ca O B O O O O O O O O B Ca O O B B B B O Ca O O Ca O Ca", "tags": "110111010000111101000011111101010110011010100010111110011111100110000001211121212222122121212111212211212112111221112111122221221122122221211122111111111111111111111111111", "positions_angstrom": [[10.406, 3.485, 12.76], [3.234, 10.25, 12.8], [5.738, 10.232, 6.455], [6.972, 5.171, 15.89], [2.346, 3.372, 11.877], [4.467, 0.947, 10.861], [6.43, 6.566, 7.683], [9.834, 1.889, 15.391], [1.25, 0.537, 7.568], [0.655, 1.933, 5.448], [3.642, 8.702, 6.893], [6.142, 5.999, 9.205], [5.329, 3.426, 12.909], [4.869, 6.4, 10.151], [10.049, 1.368, 9.271], [7.871, 1.443, 12.018], [0.728, 7.141, 8.084], [2.302, 1.917, 9.528], [9.621, 7.134, 5.538], [8.644, 1.46, 8.422], [10.139, 5.967, 7.842], [3.02, 0.403, 5.775], [3.153, 4.778, 11.731], [8.466, 1.071, 15.851], [10.011, 6.149, 12.031], [5.408, 0.479, 17.194], [2.159, 6.069, 11.88], [0.915, 1.276, 15.387], [0.461, 9.756, 5.342], [7.572, 0.104, 12.922], [0.999, 1.764, 8.605], [3.964, 5.014, 10.361], [2.16, 6.698, 7.432], [0.881, 7.279, 9.724], [8.41, 4.011, 11.292], [4.944, 6.432, 6.969], [1.363, 0.512, 5.952], [7.668, 2.316, 9.449], [1.096, 8.832, 12.491], [7.773, 0.113, 8.196], [3.329, 0.658, 9.734], [8.379, 9.39, 6.026], [6.432, 3.924, 14.013], [7.14, 9.61, 7.083], [4.124, 10.233, 6.833], [3.674, 7.267, 7.604], [4.67, 1.999, 13.29], [10.28, 2.947, 6.433], [9.876, 4.524, 11.601], [0.83, 6.266, 10.961], [1.819, 10.091, 11.885], [7.501, 2.685, 11.008], [1.64, 2.26, 14.242], [0.056, 8.493, 7.489], [9.87, 8.713, 6.036], [4.571, 0.608, 12.459], [1.041, 1.053, 12.016], [0.751, 10.232, 15.034], [6.047, 3.234, 11.472], [7.913, 0.349, 14.5], [8.703, 0.183, 17.152], [9.252, 5.818, 6.485], [8.962, 2.128, 6.971], [5.291, 7.034, 11.527], [1.262, 2.504, 12.7], [9.746, 4.379, 5.842], [3.961, 7.389, 9.199], [6.796, 8.162, 7.746], [7.65, 5.815, 6.891], [4.055, 0.388, 8.326], [0.745, 3.134, 7.748], [2.37, 9.984, 10.343], [5.226, 6.746, 23.127], [7.06, 6.429, 19.417], [5.174, 0.243, 19.389], [8.658, 5.623, 18.651], [5.225, 2.862, 24.601], [6.928, 8.115, 20.547], [3.475, 4.158, 24.231], [3.624, 8.327, 20.592], [1.726, 2.863, 24.603], [6.977, 9.41, 24.228], [10.476, 0.38, 22.842], [6.976, 2.909, 22.646], [5.366, 9.477, 20.962], [5.228, 8.115, 24.598], [5.225, 0.055, 24.653], [4.135, 2.044, 18.738], [3.474, 2.908, 22.646], [1.841, 5.846, 19.128], [3.476, 9.409, 24.228], [5.445, 6.756, 17.466], [6.973, 4.159, 24.23], [0.084, 3.103, 20.502], [5.157, 6.923, 20.991], [1.703, 4.436, 20.641], [3.476, 0.381, 22.839], [8.79, 4.176, 20.167], [8.724, 6.745, 23.128], [10.479, 8.159, 22.642], [0.189, 9.746, 19.343], [8.734, 1.728, 20.997], [10.476, 9.406, 24.23], [1.831, 1.852, 20.884], [3.477, 5.631, 22.841], [9.183, 4.173, 17.243], [5.212, 1.68, 20.988], [1.725, 6.745, 23.126], [10.349, 1.891, 18.975], [0.81, 4.179, 18.257], [2.061, 6.145, 17.026], [8.726, 8.114, 24.599], [8.725, 0.056, 24.658], [7.006, 3.039, 20.485], [6.985, 1.484, 19.043], [0.967, 7.0, 15.049], [10.477, 2.906, 22.648], [8.996, 0.482, 19.142], [10.276, 8.183, 20.493], [3.547, 3.134, 20.472], [8.414, 9.414, 20.289], [5.227, 1.496, 23.128], [3.477, 8.158, 22.644], [1.725, 5.304, 24.654], [5.225, 5.305, 24.655], [5.921, 2.473, 17.423], [1.726, 1.495, 23.13], [8.727, 2.864, 24.603], [1.683, 7.364, 20.877], [3.497, 6.992, 19.144], [8.722, 5.305, 24.657], [6.974, 5.631, 22.841], [3.366, 9.87, 19.37], [6.979, 8.159, 22.643], [1.725, 8.113, 24.597], [6.978, 0.383, 22.84], [1.727, 0.054, 24.656], [5.155, 5.695, 19.191], [10.475, 4.159, 24.232], [6.512, 4.013, 18.59], [3.496, 4.485, 18.807], [8.723, 7.03, 21.093], [8.728, 1.496, 23.131], [10.473, 5.631, 22.843], [6.541, 7.791, 13.051], [1.778, 0.733, 18.679], [1.69, 1.741, 16.701], [4.944, 10.005, 16.281], [5.272, 4.23, 20.77], [4.236, 4.623, 12.947], [5.928, 10.264, 12.802], [3.903, 10.176, 15.511], [5.632, 8.773, 16.286], [8.37, 6.732, 16.938], [5.054, 3.745, 16.007], [8.012, 6.843, 14.547], [5.73, 8.065, 17.474], [2.411, 8.836, 14.652], [0.523, 4.753, 15.912], [10.37, 6.665, 19.058], [0.018, 4.299, 17.169], [1.192, 6.092, 15.984], [7.771, 6.372, 15.791], [6.089, 4.327, 15.311], [8.246, 9.219, 12.553], [8.914, 3.958, 14.931], [0.442, 4.728, 10.393], [7.44, 2.307, 16.128], [2.765, 3.716, 16.708], [6.021, 8.784, 18.662], [9.883, 8.225, 13.871]]}, "structure_after_r2SCAN": {"cell_angstrom": [10.5, 10.5, 30.0], "elements": "O O O O O O Si O O O O O Si Si O O Si O O Si O O Si Si O O O Si O Si Si O O O O O Si O O O Si O O Si Si Si O Si Si Si Si Si O O Si Si O O O O O Si O O Si O O O O O O O Hf O Hf Hf O Hf Hf Hf O Hf O O O O O O O Hf Hf O Hf Hf O O O O Hf O O O Hf O O O O Hf O O O O O Hf O O O Hf Hf Hf O Hf O O O Hf Hf O O O O O O O O O O Hf Hf O O O Hf O Ca Ca O B O O O O O O O O B Ca O O B B B B O Ca O O Ca O Ca", "tags": "110111010000111101000011111101010110011010100010111110011111100110000001211121212222122121212111212211212112111221112111122221221122122221211122111111111111111111111111111", "positions_angstrom": [[10.43, 3.478, 12.653], [3.273, 10.318, 12.77], [5.738, 10.232, 6.455], [7.15, 5.267, 15.745], [2.379, 3.376, 11.777], [4.493, 1.002, 10.847], [6.43, 6.566, 7.683], [9.976, 1.967, 15.275], [1.25, 0.537, 7.568], [0.655, 1.933, 5.448], [3.642, 8.702, 6.893], [6.142, 5.999, 9.205], [5.378, 3.49, 12.845], [4.876, 6.412, 10.147], [10.047, 1.375, 9.271], [7.896, 1.527, 11.959], [0.728, 7.141, 8.084], [2.308, 1.925, 9.511], [9.621, 7.134, 5.538], [8.644, 1.46, 8.422], [10.139, 5.967, 7.842], [3.02, 0.403, 5.775], [3.17, 4.788, 11.685], [8.6, 1.166, 15.725], [10.032, 6.139, 11.972], [5.564, 0.614, 17.027], [2.184, 6.078, 11.85], [1.058, 1.365, 15.298], [0.461, 9.756, 5.342], [7.64, 0.166, 12.832], [0.999, 1.764, 8.605], [3.982, 5.024, 10.323], [2.16, 6.698, 7.432], [0.888, 7.311, 9.714], [8.435, 4.057, 11.179], [4.944, 6.432, 6.969], [1.363, 0.512, 5.952], [7.651, 2.343, 9.389], [1.169, 8.842, 12.474], [7.773, 0.113, 8.196], [3.353, 0.685, 9.732], [8.379, 9.39, 6.026], [6.523, 4.042, 13.876], [7.14, 9.61, 7.083], [4.124, 10.233, 6.833], [3.674, 7.267, 7.604], [4.768, 2.053, 13.269], [10.28, 2.947, 6.433], [9.905, 4.534, 11.504], [0.857, 6.279, 10.936], [1.864, 10.112, 11.864], [7.501, 2.744, 10.938], [1.752, 2.326, 14.129], [0.056, 8.493, 7.489], [9.87, 8.713, 6.036], [4.624, 0.66, 12.445], [1.054, 1.058, 11.964], [0.908, 10.31, 14.986], [6.052, 3.305, 11.387], [8.057, 0.388, 14.4], [8.836, 0.299, 17.038], [9.252, 5.818, 6.485], [8.962, 2.128, 6.971], [5.291, 7.048, 11.523], [1.299, 2.521, 12.607], [9.746, 4.379, 5.842], [3.961, 7.389, 9.199], [6.796, 8.162, 7.746], [7.65, 5.815, 6.891], [4.055, 0.388, 8.326], [0.745, 3.134, 7.748], [2.414, 9.995, 10.328], [5.417, 6.917, 22.96], [7.245, 6.584, 19.245], [5.361, 0.386, 19.231], [8.863, 5.782, 18.534], [5.416, 3.033, 24.434], [7.123, 8.271, 20.383], [3.666, 4.329, 24.064], [3.817, 8.476, 20.424], [1.917, 3.034, 24.436], [7.168, 9.58, 24.061], [10.667, 0.55, 22.675], [7.166, 3.079, 22.479], [5.564, 9.638, 20.802], [5.419, 8.285, 24.432], [5.416, 0.226, 24.486], [4.327, 2.207, 18.574], [3.664, 3.078, 22.479], [2.03, 6.013, 18.979], [3.666, 9.58, 24.061], [5.647, 6.911, 17.277], [7.164, 4.329, 24.064], [0.28, 3.273, 20.336], [5.349, 7.084, 20.815], [1.893, 4.612, 20.496], [3.666, 0.551, 22.672], [8.975, 4.333, 20.03], [8.914, 6.916, 22.962], [10.67, 8.33, 22.475], [0.374, 9.907, 19.199], [8.911, 1.883, 20.831], [10.667, 9.577, 24.063], [2.022, 2.018, 20.72], [3.668, 5.802, 22.674], [9.339, 4.283, 17.13], [5.4, 1.847, 20.822], [1.916, 6.915, 22.959], [10.532, 2.037, 18.83], [0.962, 4.33, 18.152], [2.222, 6.258, 16.86], [8.917, 8.284, 24.432], [8.916, 0.226, 24.491], [7.185, 3.196, 20.327], [7.165, 1.635, 18.885], [1.04, 7.1, 14.935], [10.667, 3.077, 22.482], [9.174, 0.639, 19.019], [10.466, 8.342, 20.333], [3.741, 3.301, 20.315], [8.609, 9.569, 20.159], [5.418, 1.666, 22.961], [3.668, 8.329, 22.477], [1.916, 5.475, 24.487], [5.416, 5.475, 24.488], [6.083, 2.612, 17.285], [1.916, 1.666, 22.963], [8.918, 3.035, 24.436], [1.881, 7.522, 20.712], [3.687, 7.154, 18.96], [8.913, 5.475, 24.49], [7.165, 5.802, 22.674], [3.554, 10.029, 19.227], [7.17, 8.33, 22.476], [1.916, 8.284, 24.43], [7.169, 0.554, 22.673], [1.917, 0.225, 24.489], [5.345, 5.856, 19.015], [10.665, 4.329, 24.065], [6.688, 4.152, 18.441], [3.669, 4.646, 18.652], [8.916, 7.172, 20.913], [8.918, 1.667, 22.964], [10.664, 5.802, 22.676], [6.599, 7.888, 12.978], [1.96, 0.878, 18.561], [1.845, 1.868, 16.587], [5.182, 10.12, 16.099], [5.455, 4.401, 20.611], [4.237, 4.64, 12.913], [5.996, 10.321, 12.746], [4.14, 10.222, 15.314], [5.941, 8.929, 16.112], [8.554, 6.832, 16.793], [5.203, 3.889, 15.892], [8.098, 7.014, 14.433], [5.963, 8.213, 17.3], [2.556, 8.884, 14.608], [0.682, 4.834, 15.79], [10.572, 6.844, 18.89], [0.172, 4.409, 17.055], [1.319, 6.187, 15.845], [7.917, 6.493, 15.662], [6.233, 4.452, 15.178], [8.315, 9.292, 12.432], [9.06, 4.056, 14.838], [0.494, 4.75, 10.32], [7.583, 2.418, 15.952], [2.919, 3.841, 16.583], [6.198, 8.922, 18.508], [9.944, 8.437, 13.9]]}, "run_times": ["melt and quench of 2 cells with the learned potential PET-MAD, 64 runs (171 atoms): 2,069 to 6,524 s each on 4 vCPUs (AMD EPYC, Intel Xeon).", "r²SCAN relaxation, 128 runs (171 atoms): 123 to 849 s each on 16 vCPUs (AMD EPYC, Intel Xeon).", "HSE06 single point, 4 runs (171 atoms): 473 to 707 s each on 16 vCPUs (AMD EPYC)."]}